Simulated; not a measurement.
{"formula": "C12H13CdCl2N5", "space_group": "P-1", "property": "relaxed structure and formation energy", "method": {"name": "r²SCAN+rVV10", "program": "dft", "known_error": "On molecular and organic crystals with hydrogen in our tests, none with a Hubbard U, it put 14 formation energies 0.1 eV per atom below their measured enthalpies, and made volumes 5% too small, on average. Its competing phases and elements may have used any of our builds. Put on one zero, their energies agreed within 0.13 meV per atom in nine of ten, but about one magnetic run in fifty ended in another state."}, "notes": ["The hull is built from a list of measured and predicted phases of these elements, in the same method. Most of those were relaxed by a learned potential and then loosely by DFT, which in a few left the potential's cell as it was.", "The formation energy leaves out zero-point energy, which matters with so much hydrogen.", "An organic compound can lie far above the hull and still keep, since its bonds change only over high barriers.", "The groups are judged by their atoms' distances, and leave out bonds to metals.", "A label such as C1 counts that element's sites, in the structure's order.", "The formation energy is relative to hcp Cd, graphite, N₂ molecules, H₂ molecules and Cl₂ molecules.", "Our list of phases has no other structure of this formula, so none was compared.", "The gap in r²SCAN+rVV10 is typically 20 to 30% too narrow, by our tests."], "structure": {"cell": {"a": 7.454, "b": 9.585, "c": 10.071, "alpha": 76.3, "beta": 81.38, "gamma": 88.88}, "sites": [["Cd", "2i", 0.1302, 0.3998, 0.1512], ["C", "2i", 0.0004, 0.7291, 0.5179], ["C", "2i", 0.1576, 0.7978, 0.2717], ["C", "2i", 0.1879, 0.2364, 0.5105], ["C", "2i", 0.2347, 0.6555, 0.621], ["C", "2i", 0.2315, 0.076, 0.539], ["C", "2i", 0.2496, 0.8835, 0.9088], ["C", "2i", 0.2589, 0.0345, 0.884], ["C", "2i", 0.2987, 0.6969, 0.4838], ["C", "2i", 0.4022, 0.8026, 0.8897], ["C", "2i", 0.4266, 0.9705, 0.1848], ["C", "2i", 0.4335, 0.1212, 0.1574], ["C", "2i", 0.4197, 0.1116, 0.8366], ["N", "2i", 0.0497, 0.6755, 0.6411], ["N", "2i", 0.1483, 0.0573, 0.2183], ["N", "2i", 0.1501, 0.7437, 0.4193], ["N", "2i", 0.246, 0.9375, 0.2231], ["N", "2i", 0.2586, 0.1672, 0.1792], ["H", "2i", 0.0206, 0.8071, 0.2466], ["H", "2i", 0.1192, 0.8294, 0.9461], ["H", "2i", 0.1464, 0.0139, 0.6306], ["H", "2i", 0.1362, 0.0926, 0.9063], ["H", "2i", 0.2116, 0.2796, 0.5981], ["H", "2i", 0.2111, 0.0322, 0.4519], ["H", "2i", 0.2338, 0.7233, 0.2186], ["H", "2i", 0.2796, 0.2963, 0.421], ["H", "2i", 0.3078, 0.6097, 0.7052], ["H", "2i", 0.3729, 0.0607, 0.5551], ["H", "2i", 0.4319, 0.6939, 0.4259], ["H", "2i", 0.3978, 0.6864, 0.9127], ["H", "2i", 0.4257, 0.2273, 0.8223], ["Cl", "2i", 0.0971, 0.384, 0.905], ["Cl", "2i", 0.4025, 0.5146, 0.1933]], "relaxed_in": "r²SCAN+rVV10", "before_relaxation": {"source": "a measured one from the Crystallography Open Database", "space_group": "P-1", "cell": {"a": 7.606, "b": 9.703, "c": 10.314, "alpha": 74.43, "beta": 81.61, "gamma": 87.72}, "sites": [["Cd", "2i", 0.1288, 0.3975, 0.1517], ["C", "2i", 0.0002, 0.7256, 0.521], ["C", "2i", 0.1555, 0.7931, 0.2795], ["C", "2i", 0.1844, 0.2391, 0.509], ["C", "2i", 0.2281, 0.6508, 0.6261], ["C", "2i", 0.2329, 0.0793, 0.537], ["C", "2i", 0.2667, 0.8923, 0.9064], ["C", "2i", 0.2745, 0.0418, 0.8806], ["C", "2i", 0.2906, 0.6915, 0.4918], ["C", "2i", 0.4149, 0.8122, 0.8874], ["C", "2i", 0.4195, 0.9646, 0.1894], ["C", "2i", 0.4254, 0.1135, 0.1602], ["C", "2i", 0.4299, 0.1177, 0.8322], ["N", "2i", 0.0465, 0.672, 0.644], ["N", "2i", 0.1436, 0.0524, 0.2237], ["N", "2i", 0.1469, 0.7386, 0.4255], ["N", "2i", 0.2422, 0.9323, 0.2289], ["N", "2i", 0.2523, 0.1609, 0.1832], ["H", "2i", 0.036, 0.8013, 0.2558], ["H", "2i", 0.1574, 0.8466, 0.9374], ["H", "2i", 0.1593, 0.0264, 0.6173], ["H", "2i", 0.1701, 0.0915, 0.8969], ["H", "2i", 0.2009, 0.2715, 0.5876], ["H", "2i", 0.214, 0.0451, 0.4611], ["H", "2i", 0.2203, 0.7258, 0.2357], ["H", "2i", 0.2665, 0.2922, 0.4326], ["H", "2i", 0.2965, 0.6144, 0.6954], ["H", "2i", 0.3555, 0.0668, 0.5502], ["H", "2i", 0.4081, 0.6881, 0.4521], ["H", "2i", 0.4096, 0.7132, 0.9052], ["H", "2i", 0.4344, 0.2167, 0.8151], ["Cl", "2i", 0.0871, 0.3791, 0.916], ["Cl", "2i", 0.3927, 0.5083, 0.1911]]}}, "values": {"formation_energy_eV_per_atom": -0.135, "energy_above_hull_meV_per_atom": 217, "cohesive_energy_eV_per_atom": 4.71, "band_gap_eV": 3.19, "gap_is_direct": true, "least_direct_gap_eV": 3.19, "density_g_per_cm3": 1.97, "volume_Å3_per_atom": 10.47, "magnetic_order": "none", "covalent_groups_of_non_metals_per_formula_unit": {"C12H13N5": 1}, "dimensions_of_bonding": 1, "is_polar": false, "nearest_neighbours_Å": {"C–H": 1.08, "N–N": 1.3, "C–N": 1.33, "Cd–N": 2.28, "H–Cl": 2.39, "Cd–Cl": 2.47}, "neighbours": {"Cd": "2 N at 2.28 and 2.38 Å and 3 Cl (1 at 2.47, 1 at 2.57 and 1 at 2.66 Å)", "C1": "2 N at 1.33 and 1.36 Å and 1 C at 1.49 Å", "C2": "2 H at 1.09 Å (110° apart) and 2 N at 1.45 Å (N–C–N 112°)", "C3": "2 H at 1.09 and 1.10 Å (106° apart) and 2 C at 1.49 and 1.53 Å (C–C–C 115°)", "C4 and C8": "1 H at 1.08 Å, 1 C at 1.36 Å and 1 N at 1.38 Å (C–C–N 106 to 109°)", "C5": "3 H at 1.09 Å and 1 C at 1.53 Å", "C6, C7, C9 and C12": "1 H at 1.08 Å and 2 C at 1.38 to 1.41 Å (C–C–C 115 to 123°)", "C10 and C11": "1 N at 1.36 to 1.37 Å and 2 C at 1.40 to 1.41 Å", "N1": "2 C at 1.33 and 1.38 Å (108° apart) and 1 Cd at 2.28 Å", "N2": "2 N at 1.30 and 1.34 Å (108° apart)", "N3": "3 C (1 at 1.36, 1 at 1.38 and 1 at 1.45 Å)", "N4": "1 N at 1.34 Å and 2 C at 1.36 and 1.45 Å", "N5": "1 N at 1.30 Å, 1 C at 1.37 Å (N–N–C 110°) and 1 Cd at 2.38 Å", "H1, H2, H3, H4, H5, H6, H7, H8, H9, H10, H11, H12 and H13": "1 C at 1.08 to 1.10 Å", "Cl1": "2 Cd at 2.57 and 2.66 Å (98° apart)", "Cl2": "1 H at 2.39 Å (bonded to another atom) and 1 Cd at 2.47 Å"}, "shortest_distances_of_other_pairs_Å": {"Cd–Cd": 3.95}, "lowest_mixture_of_other_formulas": [{"formula": "C", "share_of_atoms": 0.348}, {"formula": "Cd(NH3)2Cl2", "space_group": "C2/m", "share_of_atoms": 0.333, "formation_energy_eV_per_atom": -0.738, "structure_is_from": "the Materials Project"}, {"formula": "NH3", "space_group": "P2_13", "share_of_atoms": 0.242, "formation_energy_eV_per_atom": -0.365, "structure_is_from": "the Materials Project"}, {"formula": "C3H6N6", "space_group": "P2_1/c", "share_of_atoms": 0.076, "formation_energy_eV_per_atom": -0.23}], "energy_above_that_mixture_meV_per_atom": 217}, "measured": ["Measured at an unlisted temperature: a = 7.606 Å, b = 9.703 Å, c = 10.314 Å, α = 74.43°, β = 81.61° and γ = 87.72° (Wang et al., Acta Crystallographica E, 2011; COD 2230901). The relaxed volume is 4.7% smaller. In the measured cell, the relaxed fractional coordinates put every atom but H within 0.16 Å of its measured place, and every H within 0.33 Å. A measured place of H is often rough, above all where it was found with X-rays, which hardly see H and put it too near the atom that it is bonded to."], "notes_on_the_results": {"notes": ["DFT reaches this structure both by itself and after a learned potential has taken the relaxation's first steps. No distortion of lower symmetry was looked for, except any that an order of spins or orbitals brings, so the crystal may be unstable against one.", "Through its 2 N and 3 Cl, Cd shares an edge with 1 Cd. That count leaves out C.", "The strongest bonds, judged by their lengths, form chains, and the shortest contact between those is H–H at 2.11 Å. Between atoms other than H it is C–C at 3.27 Å.", "No moments survive from a start with parallel spins.", "The band gap is direct, at the zone-boundary point k = (0, 0.5, 0). The conduction bands are as low at Γ, to within 0.01 eV. Here k is in the reciprocal axes of the conventional cell."]}, "run_times": {"relaxation_and_ground_state": ["The learned potential PET-MAD, first guess at the structure, which DFT may not use (66 atoms): 76 s on 4 vCPUs (AMD EPYC).", "r²SCAN+rVV10 single point, 2 runs (66 atoms, 18 k-points, spin-polarised): 21 to 22 s each on 16 vCPUs (AMD EPYC).", "r²SCAN+rVV10 relaxation, 4 runs (66 atoms): from 16 s (18 k-points, 2 steps) to 68 s (12 k-points, 13 steps) on 16 vCPUs (AMD EPYC), summing to 2.9 min.", "r²SCAN+rVV10 single point with band energies, 2 runs (66 atoms, 18 k-points): 31 s (bands at 31 k-points) and 44 s (bands at 95 k-points) on 16 vCPUs (AMD EPYC).", "Together these used 82 vCPU-minutes."]}}